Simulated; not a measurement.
{"formula": "ZrRhCu2", "space_group": "I-4m2", "property": "plasma frequency and Fermi velocity", "method": {"name": "r²SCAN", "program": "The DFT code and BoltzTraP2 26.3.1", "known_error": "In our tests on 28 metals, its plasma frequencies missed the measured ones by 13% in the median and were mostly too high, most of all in the magnets Fe and FeSn, at 1.7 and 2.6 times the measured."}, "notes": ["BoltzTraP2 interpolated the bands from 301 irreducible k-points. The sums over the Fermi surface are at 300 K, without spin–orbit coupling. The plasma frequency is Drude's, unscreened. All electrons are taken to have one mean free path λ, which isn't calculated. Correlations that make electrons heavier are left out."], "caution": "The crystal's structure or ground state is in some doubt; see the notes after the results.", "structure": {"cell": {"a": 3.861, "c": 7.798}, "sites": [["Zr", "2a", 0, 0, 0], ["Rh", "2c", 0, 0.5, 0.25], ["Cu", "2b", 0, 0, 0.5], ["Cu", "2d", 0, 0.5, 0.75]], "relaxed_in": "r²SCAN", "starting_structure": "a calculated one from the Alexandria database"}, "values": {"plasma_frequency_eV": 4.25, "rms_fermi_velocity_1e5_m_per_s": 4.8, "resistivity_times_mean_free_path_1e-16_ohm_m2": 14.0, "lowest_plasma_frequency_eV": 4.19, "highest_plasma_frequency_eV": 4.28, "resistivity_times_mean_free_path_along_best_axis_1e-16_ohm_m2": 14.0, "resistivity_times_mean_free_path_along_worst_axis_1e-16_ohm_m2": 14.0}, "ground_state": {"method": "r²SCAN", "program": "dft", "energy_above_hull_meV_per_atom": 64, "magnetic_order": "none"}, "notes_on_the_results": {"notes": ["The plasma frequency is 4.28 eV in the ab plane and 4.19 along c, with a root mean square of 4.25. On their own k-mesh, these sums have 0.44 states per eV and atom at the Fermi level.", "The remaining notes are on the crystal's structure and ground state.", "Another structure of this formula, one from Alexandria in space group I4/mmm, lies 62 meV per atom below the crystal."]}, "run_times": {"this_property": ["r²SCAN single point with band energies, 3 runs (4 atoms, 800 k-points): from 12 s (bands at 114 k-points) to 37 s (bands at 320 k-points) on 4 vCPUs (Intel Xeon), summing to 68 s.", "BoltzTraP2, band interpolation and Boltzmann transport, 2 runs (4 atoms, 2 bands): 7 s (114 irreducible k-points) and 7 s (301 irreducible k-points) on 4 vCPUs (AMD EPYC).", "Together these used 5.5 vCPU-minutes."]}}